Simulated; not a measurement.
{"formula": "Cu4MnCl6F", "space_group": "F-43m", "property": "electric field gradients and quadrupole couplings", "method": {"name": "r²SCAN+U (U = 1.7 eV on Mn)", "program": "dft", "known_error": "In our tests on 74 crystals, none a known magnet or with a U, 83 quadrupole couplings lay typically 10% from the measured ones, but small ones can be far off, and in four salts with nearly degenerate d orbitals Fe's Mössbauer splittings were mostly 1.6 to 3 times too large."}, "notes": ["The gradients are for atoms at rest. Vzz is the tensor's principal value of largest size. A coupling is the size of eQVzz/h, for the isotope's tabulated quadrupole moment Q (Stone, IAEA, INDC(NDS)-0833, 2021).", "The gradients are those of the magnetic state, whose order, uneven filling of the orbitals or slight distortion can give a site a gradient or an asymmetry that the structure's symmetry forbids. Where it makes a site's atoms differ, the largest is given. An NQR line leaves out the hyperfine field of that order, which would split it.", "The remaining notes are on the crystal's structure and ground state.", "r²SCAN binds monovalent Cu in halides too weakly against divalent Cu and the metal, by 0.3 to 0.5 eV for each Cu atom in our tests against measurement. So it makes the real CuCl, CuBr and CuI unstable, and halides with less Cu too stable.", "r²SCAN+U can choose the wrong magnetic order, or give one to a crystal that really has none."], "caution": "Some of these results are doubtful; see the notes after them.", "structure": {"cell": {"a": 10.232}, "sites": [["Cu", "16e", 0.3706, 0.3706, 0.3706], ["Mn", "4a", 0, 0, 0], ["Cl", "24f", 0.2447, 0, 0], ["F", "4c", 0.25, 0.25, 0.25]], "relaxed_in": "r²SCAN+U (U = 1.7 eV on Mn)", "starting_structure": "a calculated one, made by putting other elements into a structure from the Materials Project or the Crystallography Open Database and relaxing it with the learned potential PET-OMat"}, "values": {"sites": {"Cu": {"Vzz_1e21_V_per_m2": 2.79, "asymmetry": 0.0, "Vzz_axis": "along ⟨111⟩ (towards a neighbouring F)", "isotope": "63Cu", "quadrupole_coupling_size_MHz": 14.8, "highest_NQR_line_MHz": 7.41}, "Mn": {"Vzz_1e21_V_per_m2": 0.0}, "Cl": {"Vzz_1e21_V_per_m2": -12.7, "asymmetry": 0.03, "isotope": "35Cl", "quadrupole_coupling_size_MHz": 25.1, "highest_NQR_line_MHz": 12.6}, "F": {"Vzz_1e21_V_per_m2": 0.0}}}, "ground_state": {"method": "r²SCAN+U", "program": "dft", "energy_above_hull_meV_per_atom": 113, "magnetic_order": "ferromagnetic"}, "notes_on_the_results": {"notes": ["Among the atoms of Cu, Vzz lies along 4 different directions.", "By Löwdin's projections, Cu's d orbitals hold 9.76 electrons, and dxy + dx²−y² − (dxz + dyz)/2 − dz² is −0.01, with z along the axis of Vzz. These counts move charge from anions to cations, so they compare only between sites with like neighbours, and to about 0.03 electron. A positive imbalance makes Vzz more positive, but uneven p orbitals, which aren't counted, often outweigh it.", "At Cl, a coarser mesh of k-points may change the gradient by up to a quarter, or by 0.04 × 10²¹ V/m² where it is small.", "The remaining notes are on the crystal's structure and ground state.", "The Mn ions lie on a symmetry axis and, by a rough count from the net moment, may have their d level partly filled. Uniform strains that split it led to no clearly lower state, but no run started from a Jahn–Teller distortion that alternates from ion to ion. So r²SCAN+U could have missed a gap that needs such a distortion, or an order of the orbitals or charges.", "The electrons with a U may settle in several states, and this is the lowest that a search found in this cell.", "The ground state's Fermi level lies less than 0.1 eV below a gap of about 1.8 eV, with 1 hole between them for every 12 atoms.", "The crystal comes out as a metal with its U, which suits insulators: a U favours moments, and an order of charges or orbitals that would open a gap can be missed."]}, "run_times": {"this_property": ["r²SCAN+U single point with electric field gradients (12 atoms, 9×9×9 k-mesh, spin-polarised): 34 s on 16 vCPUs (Intel Xeon).", "r²SCAN+U single point with electric field gradients (12 atoms, 7×7×7 k-mesh, spin-polarised): 77 s on 4 vCPUs (Intel Xeon).", "r²SCAN+U single point (12 atoms, 8×8×8 k-mesh, spin-polarised): 36 s on 16 vCPUs (Intel Xeon).", "Together these used 24 vCPU-minutes."]}}